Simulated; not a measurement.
{"formula": "RbNaSnF6", "space_group": "P-31c", "property": "Bader charges", "method": {"name": "r²SCAN, with Bader's analysis of the density", "program": "our DFT code", "known_error": "In our tests on over 100 crystals, our DFT code's and VASP's mean charges of an element differed by 0.01 e in the median, and by about 0.3 e at most, in perchlorates, where our DFT code's match a calculation with all the electrons."}, "notes": ["A Bader charge is not an oxidation state: in a salt it's usually smaller, and in an alloy it also counts how the atoms share the space.", "Our own script averages the atoms' charges, and gives any maximum of the density on a bond between two like atoms of a non-metal or metalloid to those atoms.", "The values leave out spin–orbit coupling.", "The remaining notes are on the crystal's structure and ground state.", "The gap of a halide in r²SCAN is typically 25 to 35% too narrow, by our tests."], "structure": {"cell": {"a": 5.785, "c": 11.666}, "sites": [["Rb", "2b", 0, 0, 0], ["Na", "2c", "1/3", "2/3", 0.25], ["Sn", "2d", "2/3", "1/3", 0.25], ["F", "12i", 0.0415, 0.3954, 0.6544]], "relaxed_in": "r²SCAN", "starting_structure": "a calculated one from the Alexandria database"}, "values": {"mean_charges_e": {"Rb": 0.94, "Na": 0.91, "Sn": 2.82, "F": -0.78}, "mean_basin_volumes_Å3": {"Rb": 27.7, "Na": 8.3, "Sn": 9.3, "F": 18.0}}, "ground_state": {"method": "r²SCAN", "program": "our DFT code", "energy_above_hull_meV_per_atom": 20, "magnetic_order": "none"}, "notes_on_the_results": {"notes": ["The basins leave out 9% of the cell, where the density is under 0.001 electrons per bohr³.", "The remaining notes are on the crystal's structure and ground state.", "Another structure of this formula, a measured one (COD 1534505) in space group Pbcn, lies 19 meV per atom below the crystal."]}, "run_times": {"this_property": ["Our DFT code, r²SCAN single point with Bader charges (18 atoms, 150 k-points): 32 s on 4 vCPUs (Intel Xeon)."]}}